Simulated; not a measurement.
{"formula": "(N2H6)Cl2", "space_group": "Pa-3", "property": "Bader charges", "method": {"name": "r²SCAN+rVV10, with Bader's analysis of the density", "program": "our DFT code", "known_error": "In our tests on over 100 crystals, our DFT code's and VASP's mean charges of an element differed by 0.01 e in the median, and by about 0.3 e at most, in perchlorates, where our DFT code's match a calculation with all the electrons."}, "notes": ["A Bader charge is not an oxidation state: in a salt it's usually smaller, and in an alloy it also counts how the atoms share the space.", "Our own script averages the atoms' charges, and gives any maximum of the density on a bond between two like atoms of a non-metal or metalloid to those atoms.", "The remaining notes are on the crystal's structure and ground state.", "In a crystal of molecules, the gap in r²SCAN+rVV10 was typically 35 to 45% narrower than by G₀W₀ in our tests."], "caution": "The crystal's structure or ground state is in some doubt; see the notes after the results.", "values": {"mean_charges_e": {"N": -0.81, "H": 0.52, "Cl": -0.74}, "mean_basin_volumes_Å3": {"N": 12.4, "H": 2.4, "Cl": 34.6}}, "structure": {"cell": {"a": 7.811}, "sites": [["N", "8c", 0.0532, 0.0532, 0.0532], ["H", "24d", 0.0257, 0.6402, 0.3811], ["Cl", "8c", 0.278, 0.278, 0.278]], "relaxed_in": "r²SCAN+rVV10", "starting_structure": "a measured one from the Crystallography Open Database"}, "ground_state": {"method": "r²SCAN+rVV10", "program": "our DFT code", "energy_above_hull_meV_per_atom": 116, "magnetic_order": "none"}, "notes_on_the_results": {"notes": ["The basins leave out 9% of the cell, where the density is under 0.001 electrons per bohr³.", "The remaining notes are on the crystal's structure and ground state.", "Learned potentials relaxed some other structures of this formula and put them higher, and DFT didn't calculate them, so one may still be lower."]}, "run_times": {"this_property": ["Our DFT code, r²SCAN+rVV10 single point with Bader charges (40 atoms, 5×5×5 k-mesh): 10 s on 16 vCPUs (AMD EPYC)."]}}